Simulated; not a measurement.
{"title": "The binding of Ti–H pairs in Rh", "host": {"structure": "face-centred cubic", "space_group": "Fm-3m (225)", "sites_in_the_supercell": 108, "its_shortest_side_Å": 11.4}, "method": "Plane-wave PAW DFT in VASP 6.6.1, at 0 K and with no zero-point energy, in one periodic supercell of the ideal crystal. The learned potential PET-MAD proposed starts, and r²SCAN relaxed them. PBEsol and RPBE are single points on those structures, scaled to each one's own volume, and might themselves prefer others. All three share r²SCAN's corrections for a denser k-mesh and for elastic images. Relaxations were at a fixed lattice, at 420 eV on a 2×2×2 shifted mesh. The pairs' began shaken, and any symmetry that they nearly ended with was then made exact. The guests' values are from final single points at 500 eV, on a 4×4×4 shifted mesh, with Gaussian smearing of 0.2 eV extrapolated to none. The denser mesh is 6×6×6 shifted, with r²SCAN's density held, so VASP warns of its stress and forces, which aren't used. The potential relaxed 33 placings of the pair, and r²SCAN 5 of those: the nearest few, and the potential's lowest. So a lower form, or a bound one further apart, can have been missed. Of the forms that the potential's lowest led to, 1 lay over 0.12 eV above r²SCAN's lowest at the relaxations' settings, and went no further. Sites are compared without the correction for images, with a replaced atom going to the bulk. Alone, Ti was first relaxed without spin, and then given a starting moment in the final point. No lone moment over 0.15 μB lasted, and the pairs ran without spin. A run with spin began with a few cycles of PBEsol+U, which aren't meant to converge, so that its moments started full. No value has a U.", "definitions": "A binding energy is the total energy of the two lone guests' cells, less that of the pair's cell and the perfect one, so it's positive where they attract. It's corrected for each cell's elastic energy with its periodic images, by point dipoles in an anisotropic continuum, from r²SCAN's stresses and stiffness in all three methods. Each guest is on the site that r²SCAN found lowest for it alone, of those listed as tried, and may shift in a pair. Only the lowest place of each sort is given, and another, such as a second kind of void, can lie within 0.03 eV. The host lacks only the atoms that the guests replace. No further vacancy, antisite or third guest takes part, and nothing precipitates, though any of those may lie far lower. Spins are collinear, with no spin–orbit coupling. A relaxation volume is that by which the free crystal would swell, and a moment is that in the atom's own sphere. A guest's neighbours are the host's atoms up to 0.35 Å beyond its nearest. A lone guest's offset of under 0.1 Å from its site may only be left from a shaken start.", "lab_check": "Pairs of a substitutional and an interstitial guest missed our mark against measurements. For O with Ti, V and Ta in Nb, r²SCAN binds too weakly by 0.19, 0.14 and 0.24 eV (27, 25 and 80%), so its mean error is 37% of their mean binding, where the mark was 30%. The signs and the order are right. Those measurements (Lauf and Altstetter, Acta Metall. 27, 1979) rest on a model of trapping in alloys of a few per cent. No other host, and no interstitial but O, was checked.", "known_errors": "The cell's size is probably the largest error. Going from 108 to 256 atoms moved r²SCAN's binding energy of the closest pair by 0.004 eV (2%) for Al–Al in Cu and 0.005 (10%) for Cu–Cu in Al, but by 0.08 (48%) for Ti–O in Al, whose greatest fell by 0.06 (60%). So one of under about 0.1 eV may be the cell's, even where the methods agree. Relaxing at the coarser settings can leave 0.02 eV, which is 20% of a weak binding of 0.1 eV. In five cases, denser meshes moved r²SCAN's by up to 0.024 eV (at most 14% of a case's largest), and the other two methods', with the shared correction, by up to 0.04 (at most 42%). In two, a higher cutoff with harder datasets moved them by up to 0.008 eV (5%). Those tests moved a lone guest's relaxation volume by up to 1.3 Å³ (20%). A harder search with the same potential, from another seed, found no lower pair in 6 of 6 cases. All these tests were in Al or Cu, but for one of the self-consistent mesh in Mo. Halving the smearing moves a binding energy by 0.005 eV on average (5% of a weak one), and by up to 0.025. No second code has repeated these values.", "host's_volume_per_atom_Å³": {"r²SCAN": 13.77, "PBEsol": 13.5, "RPBE": 14.31}, "lone_guests_in_r²SCAN": {"Ti": {"site": "in place of Rh", "neighbours_Å": "12 Rh at 2.68", "off_its_site_Å": 0.0, "Bader_charge": 1.53, "moment_μB": 0.0, "relaxation_volume_Å³": 1.3, "principal_elastic_dipoles_eV": [2.2, 2.2, 2.2]}, "H": {"site": "between the sites", "other_sites_tried_eV_above_it": {"off-centre in a vacancy of Rh": 1.32}, "neighbours_Å": "6 Rh at 1.94", "Bader_charge": -0.08, "relaxation_volume_Å³": 2.5, "principal_elastic_dipoles_eV": [4.4, 4.4, 4.4]}}, "pairs": [{"distance_Å": 1.9, "binding_energy_eV": {"r²SCAN": -0.204, "PBEsol": -0.314, "RPBE": -0.22}, "of_which_the_corrections_eV": {"for_images": 0.004, "to_the_densest_mesh": 0.002}, "r²SCAN": {"shared_neighbours": 3, "change_in_relaxation_volume_Å³": 1.0, "host's_largest_move_Å": 0.1, "Ti": {"neighbours_Å": "3 Rh at 2.60, 6 Rh at 2.68, 3 Rh at 2.85", "off_its_site_Å": 0.11, "Bader_charge": 1.54}, "H": {"neighbours_Å": "3 Rh at 1.70", "Bader_charge": -0.23}}}, {"distance_Å": 2.07, "binding_energy_eV": {"r²SCAN": 0.029, "PBEsol": 0.029, "RPBE": 0.024}, "of_which_the_corrections_eV": {"for_images": 0.001, "to_the_densest_mesh": 0.003}, "r²SCAN": {"shared_neighbours": 4, "change_in_relaxation_volume_Å³": -0.2, "host's_largest_move_Å": 0.06, "Ti": {"neighbours_Å": "4 Rh at 2.64, 4 Rh at 2.69, 4 Rh at 2.75", "off_its_site_Å": 0.07, "Bader_charge": 1.53}, "H": {"neighbours_Å": "1 Rh at 1.86, 4 Rh at 1.93", "Bader_charge": -0.14}}}, {"distance_Å": 3.31, "binding_energy_eV": {"r²SCAN": 0.043, "PBEsol": 0.045, "RPBE": 0.042}, "of_which_the_corrections_eV": {"for_images": 0.002, "to_the_densest_mesh": 0.003}, "r²SCAN": {"shared_neighbours": 3, "change_in_relaxation_volume_Å³": -0.1, "host's_largest_move_Å": 0.04, "Ti": {"neighbours_Å": "3 Rh at 2.67, 9 Rh at 2.68", "off_its_site_Å": 0.01, "Bader_charge": 1.53}, "H": {"neighbours_Å": "6 Rh at 1.94", "Bader_charge": -0.08}}}, {"distance_Å": 4.27, "binding_energy_eV": {"r²SCAN": 0.019, "PBEsol": 0.019, "RPBE": 0.017}, "of_which_the_corrections_eV": {"for_images": 0.002, "to_the_densest_mesh": 0.001}, "r²SCAN": {"shared_neighbours": 1, "change_in_relaxation_volume_Å³": -0.1, "host's_largest_move_Å": 0.06, "Ti": {"neighbours_Å": "1 Rh at 2.66, 1 Rh at 2.67, 8 Rh at 2.68, 2 Rh at 2.69", "off_its_site_Å": 0.01, "Bader_charge": 1.53}, "H": {"neighbours_Å": "3 Rh at 1.94, 2 Rh at 1.95, 1 Rh at 1.96", "Bader_charge": -0.08}}}], "greatest_binding_energy_of_these_eV": {"r²SCAN": 0.043, "PBEsol": 0.045, "RPBE": 0.042}, "the_methods'_agreement": {"the_closest_form": "repels in r²SCAN, PBEsol and RPBE", "each_method's_lowest_form": "attracts in r²SCAN, PBEsol and RPBE", "methods_that_prefer_another_form_than_r²SCAN's_by_over_0.02_eV": "none"}, "pairing_constant": {"about": "The number of pairs over the product of the lone guests' numbers, all three counted per host atom, in a dilute solution at equilibrium. It's summed over the listed forms that bind, each by its number of orientations, and has no vibrational or magnetic entropy, so it's good only to an order of magnitude at best. It's less sure where a lone guest rattles on its site, as F does in Cu, whose 24 orientations could as well count as one. The guests may not move fast enough to reach it.", "log10_at_100_°C": {"r²SCAN": 1.9, "PBEsol": 2.0, "RPBE": 1.9}, "log10_at_400_°C": {"r²SCAN": 1.8, "PBEsol": 1.8, "RPBE": 1.8}}, "atoms_near_r²SCAN's_lowest_pair_Å": "Ti 0.00 0.00 0.00; H -1.91 -1.91 1.91; Rh -1.91 -3.85 1.91; Rh -3.85 -1.91 1.91; Rh -1.91 -1.91 3.85; Rh -1.90 0.03 1.90; Rh -1.90 -1.90 -0.03; Rh 0.03 -1.90 1.90; Rh 1.89 1.89 0.00; Rh 0.00 1.89 -1.89; Rh 1.89 0.00 -1.89; Rh -1.90 1.89 0.00; Rh 0.00 1.89 1.90; Rh 1.89 0.00 1.90; Rh -1.90 0.00 -1.89; Rh 1.89 -1.90 0.00; Rh 0.00 -1.90 -1.89; Rh -3.82 -3.82 3.82; Rh -3.81 0.00 0.00; Rh 0.00 0.00 3.81; Rh 0.00 -3.81 0.00; Rh -3.84 0.00 3.84; Rh -3.84 -3.84 0.00; Rh 0.00 -3.84 3.84", "run_times": ["a reference's energy against its size, by r²SCAN in VASP (1 atoms): 79 s on 32 vCPUs (AMD EPYC).", "a reference's energy against its size, by PBEsol in VASP (1 atoms): 105 s on 32 vCPUs (AMD EPYC).", "a reference's energy against its size, by RPBE in VASP (1 atoms): 43 s on 32 vCPUs (AMD EPYC).", "a relaxation by r²SCAN at the quick settings, in VASP, 12 runs (108 to 109 atoms): 1,377 to 3,084 s each on 32 vCPUs (AMD EPYC, Intel Xeon).", "the strained host, for its stiffness, by r²SCAN in VASP, 6 runs (1 atoms): 308 to 544 s each on 32 vCPUs (AMD EPYC, Intel Xeon).", "tests of the perfect cell for a distortion and a moment, by r²SCAN in VASP (108 atoms): 8,045 s on 32 vCPUs (AMD EPYC).", "a single point by r²SCAN at the final settings, and on a denser mesh with its density held, in VASP, 9 runs (108 to 109 atoms): 2,532 to 15,442 s each on 32 vCPUs (AMD EPYC, Intel Xeon).", "a search with the learned potential PET-MAD, 6 runs: 49 to 148 s each on 8 vCPUs (AMD EPYC, Intel Xeon).", "a single point by PBEsol at the final settings, in VASP, 7 runs (108 to 109 atoms): 488 to 3,752 s each on 32 vCPUs (AMD EPYC, Intel Xeon).", "a single point by RPBE at the final settings, in VASP, 7 runs (108 to 109 atoms): 607 to 5,813 s each on 32 vCPUs (AMD EPYC, Intel Xeon)."]}